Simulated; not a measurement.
{"formula": "RhSe", "space_group": "R3m", "property": "plasma frequency and Fermi velocity", "method": {"name": "r²SCAN", "program": "The DFT code and BoltzTraP2 26.3.1", "known_error": "In our tests on 28 metals, its plasma frequencies missed the measured ones by 13% in the median and were mostly too high, most of all in the magnets Fe and FeSn, at 1.7 and 2.6 times the measured."}, "notes": ["BoltzTraP2 interpolated the bands from 226 irreducible k-points. The sums over the Fermi surface are at 300 K, without spin–orbit coupling. The plasma frequency is Drude's, unscreened. All electrons are taken to have one mean free path λ, which isn't calculated. Correlations that make electrons heavier are left out."], "structure": {"cell": {"a": 10.56, "c": 3.338}, "sites": [["Rh", "9b", 0.0869, 0.9131, 0], ["Se", "9b", 0.2191, 0.7809, 0.1355]], "relaxed_in": "r²SCAN", "starting_structure": "a calculated one from the Alexandria database"}, "values": {"plasma_frequency_eV": 3.28, "rms_fermi_velocity_1e5_m_per_s": 4.04, "resistivity_times_mean_free_path_1e-16_ohm_m2": 19.6, "lowest_plasma_frequency_eV": 2.44, "highest_plasma_frequency_eV": 4.51, "resistivity_times_mean_free_path_along_best_axis_1e-16_ohm_m2": 11.4, "resistivity_times_mean_free_path_along_worst_axis_1e-16_ohm_m2": 30.6}, "ground_state": {"method": "r²SCAN", "program": "dft", "energy_above_hull_meV_per_atom": 58, "magnetic_order": "none"}, "notes_on_the_results": {"notes": ["The plasma frequency is 2.44 eV in the ab plane and 4.51 along c, with a root mean square of 3.28. On their own k-mesh, these sums have 0.45 states per eV and atom at the Fermi level.", "The resistivity times λ is 30.6 × 10⁻¹⁶ Ω m² in the ab plane and 11.4 along c, with a harmonic mean of 19.6."]}, "run_times": {"this_property": ["r²SCAN single point with band energies, 2 runs (6 atoms, 432 k-points): 19 s (bands at 88 k-points) and 29 s (bands at 226 k-points) on 4 vCPUs (AMD EPYC).", "r²SCAN single point with band energies (6 atoms, 432 k-points, bands at 320 k-points): 15 s on 16 vCPUs (AMD EPYC).", "BoltzTraP2, band interpolation and Boltzmann transport, 2 runs (6 atoms): 3 s (4 bands, 226 irreducible k-points) and 4 s (3 bands, 88 irreducible k-points) on 4 vCPUs (AMD EPYC).", "Together these used 7.7 vCPU-minutes."]}}